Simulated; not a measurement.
{"formula": "Y2InSn", "space_group": "P2_1/m", "property": "electric field gradients and quadrupole couplings", "method": {"name": "r²SCAN", "program": "dft", "known_error": "In our tests on 74 crystals, 83 quadrupole couplings of various elements lay typically 10% from the measured ones, and within 25% four times in five, though small ones can be far off."}, "notes": ["The gradients are for atoms at rest. Vzz is the tensor's principal value of largest size. A coupling is the size of eQVzz/h, for the isotope's tabulated quadrupole moment Q (Stone, IAEA, INDC(NDS)-0833, 2021). A site's number counts its element's sites in the structure's order.", "Spin–orbit coupling is left out, which can move the gradients at and beside In and Sn. In our tests it moved some heavy elements' by next to nothing, and Bi's in Bi₂Se₃ by over half."], "caution": "Some of these results are doubtful; see the notes after them.", "values": {"sites": {"Y1": {"Vzz_1e21_V_per_m2": 1.44, "asymmetry": 0.2}, "Y2": {"Vzz_1e21_V_per_m2": 1.19, "asymmetry": 0.74}, "In": {"Vzz_1e21_V_per_m2": -11.9, "asymmetry": 0.54, "Vzz_axis": "at 89° to its shortest bond (to Sn)", "isotope": "115In", "quadrupole_coupling_size_MHz": 222, "highest_NQR_line_MHz": 36.1}, "Sn": {"Vzz_1e21_V_per_m2": -8.06, "asymmetry": 0.17}}}, "structure": {"cell": {"a": 6.138, "b": 4.293, "c": 8.901, "beta": 107.9}, "sites": [["Y", "2e", 0.2005, 0.25, 0.4294], ["Y", "2e", 0.7059, 0.25, 0.9333], ["In", "2e", 0.6164, 0.25, 0.2953], ["Sn", "2e", 0.1219, 0.25, 0.7944]], "relaxed_in": "r²SCAN", "starting_structure": "a calculated one from the Alexandria database"}, "ground_state": {"method": "r²SCAN", "program": "dft", "energy_above_hull_meV_per_atom": 19, "magnetic_order": "none"}, "notes_on_the_results": {"notes": ["By Löwdin's projections, In's p orbital along the axis of Vzz holds 1.00 electrons, and the two across it 0.77 each on average. These counts move charge from anions to cations, so they compare only between sites with like neighbours, and to about 0.03 electron. In our tests such counts followed large changes of a gradient, but not always those of about 10%.", "At Y1, Y2 and Sn, a coarser mesh of k-points may change the gradient by up to a quarter, or by 0.04 × 10²¹ V/m² where it is small."]}, "run_times": {"this_property": ["r²SCAN single point with electric field gradients, 2 runs (8 atoms): 14 s (864 k-points) and 29 s (1,760 k-points) on 16 vCPUs (AMD EPYC).", "r²SCAN single point (8 atoms, 384 k-points): 13 s on 16 vCPUs (AMD EPYC).", "Together these used 15 vCPU-minutes."]}}